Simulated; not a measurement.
{"formula": "Fe2NiAl", "space_group": "Immm", "property": "optical response and colour of a metal", "method": {"name": "r²SCAN", "program": "dft", "known_error": "In our tests on 21 metals, its reflectance near 633 nm missed the measured one by 4 percentage points in the median, but by 19 to 28 in copper, TiN and AuAl₂, and in an earlier test by 38 in VN."}, "notes": ["The spectrum is that of independent particles, without local fields or spin–orbit coupling. The free electrons' damping isn't calculated, but taken as 0.1 eV. The transitions between bands are smeared by 0.1 eV, and their lifetimes, which would smooth peaks and dips, are left out.", "A reflectance is a flat surface's at normal incidence, and the colour is that of its mirror reflection in daylight. They and ε are means over polarisations. The film is free-standing and has that mean ε, and the sunlight is AM1.5G. The sphere is far smaller than the wavelength, and a value for a range is a mean over photon energy.", "These are the figures of the magnetic order that is given, and can change much with that order. The plasma energy and colour can be far off if the moments are false.", "The lowest plasmon is taken as the first energy at which ε₁ rises through zero with an ε₂ under 2, or under 5 if that zero is sharp. The strongest peak of energy loss can lie far higher. Over 8 eV ε₁ often grazes zero, so the plasmon can be many eV wide, and another zero could have counted. Its energy hasn't been tested against measurement.", "The remaining notes are on the crystal's structure and ground state.", "r²SCAN puts the magnetic metals Cr, Fe and Co too low in energy beside many of their compounds, so one that has been made can seem unstable, most of all where that element is among its competing phases.", "r²SCAN can give a metal moments that are too large, or that the real one lacks, and can choose the wrong order."], "caution": "The crystal's structure or ground state is in some doubt; see the notes after the results.", "structure": {"cell": {"a": 2.957, "b": 3.917, "c": 8.18}, "sites": [["Fe", "4i", 0, 0, 0.2443], ["Ni", "2b", 0, 0.5, 0.5], ["Al", "2d", 0.5, 0, 0.5]], "relaxed_in": "r²SCAN", "starting_structure": "a calculated one from the Alexandria database"}, "values": {"unscreened_plasma_energy_of_free_electrons_eV": 6.03, "least_unscreened_plasma_energy_over_polarisations_eV": 5.52, "polarisation_of_plasmon_and_onset": "along a", "lowest_plasmon_eV": 16.84, "interband_onset_eV": null, "reflectance_percent": {"450 nm": 48, "550 nm": 51, "633 nm": 58, "650 nm": 59}, "permittivity_at_633_nm": {"ε1": -5.9, "ε2": 14}, "interband_ε2": {"0.5 eV": 42, "0.75 eV": 34, "1 eV": 32, "1.25 eV": 22, "1.5 eV": 18, "2 eV": 13, "3 eV": 11, "5 eV": 7.3}, "plasmonic_quality_−ε1/ε2_at_633_nm": 0.41, "colour_CIELAB": {"L*": 77, "a*": 3, "b*": 4, "C*": 5}, "sunlight_absorbed_by_an_opaque_piece_percent": 37, "daylight_through_a_10_nm_film_percent": 32, "width_of_hyperbolic_range_eV": 0.0, "absorption_of_a_small_sphere_in_water_um2_per_um3": {"400 to 700 nm": 20, "700 to 1350 nm": 5.4}, "mean_interband_ε2_from_800_to_2500_nm": 29}, "ground_state": {"method": "r²SCAN", "program": "dft", "energy_above_hull_meV_per_atom": 75, "magnetic_order": "ferromagnetic"}, "notes_on_the_results": {"notes": ["The free electrons' plasma energy is 6.03 eV (6.4 along a, 6.2 along b and 5.5 along c). The plasmon is given for light polarised along a, where the crystal conducts best. That polarisation's ε₁ first rises through zero at 5.95 eV, but with an ε₂ of 5.3 that is too damped to count as a plasmon. The lowest zero that is sharp, or has little loss, is the plasmon at 16.84 eV.", "For light polarised along a, the ε₂ of the transitions between bands is already over 1 at 0.3 eV, the lowest energy that is looked at, so no onset is given. A clear window, in which it stays under 1 just above the plasmon, is looked for only where the plasmon lies under 5 eV.", "At 633 nm, depending on the polarisation, it reflects 62% along a, 56% along b and 56% along c, a contrast of 6 points.", "The absorption of a small sphere of it in water has no strong, clear peak between 0.5 and 5 eV, but rises to 65 μm² per μm³ by 5 eV. The sphere's plasmon needs ε₁ near −3.5 and a small ε₂.", "From 5.37 eV to 6.21 eV, ε₁ is negative for one polarisation and positive for another, and that is the widest of several such stretches. But to count as hyperbolic it has to be larger in size than ε₂ in both, and no such range is 0.05 eV wide. Within that stretch it comes nearest at 5.72 eV, where ε is −0.39 + 5.7i along a, −1.2 + 6.1i along b and 0.90 + 6.0i along c.", "The remaining notes are on the crystal's structure and ground state.", "Another structure of this formula, one from OQMD in space group F-43m, lies 26 meV per atom below the crystal."]}, "run_times": {"this_property": ["r²SCAN single point with independent-particle optics (4 atoms, 4,608 k-points, 63 bands, k·p interpolation between the k-points, spin-polarised): 1.7 min on 16 vCPUs (Intel Xeon)."]}}